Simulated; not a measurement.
{"formula": "Ni14PtSn", "space_group": "Amm2", "property": "magnetic ground state among collinear orders", "method": {"name": "r²SCAN", "program": "dft", "known_error": "On metals of V to Ni other than oxides and halides in our tests, it told rightly whether a magnet has a net moment or is an antiferromagnet in 82 of 96, made strong magnets' net moments 14% too large on average, and gave moments to 13 of 22 that have no magnetic order. Its competing phases and elements may have used any of our builds. Put on one zero, their energies agreed within 0.13 meV per atom in nine of ten, but about one magnetic run in fifty ended in another state."}, "notes": ["The moments are spins alone, and a site's is that within a sphere whose radius is about 0.4 of its atom's shortest bond.", "A label such as Ni1 counts that element's sites, in the structure's order.", "The values with spin–orbit coupling rest on a further run, with no atom moved and the spins started along c. All the others leave it out.", "Moments that are too large can reverse the polarisation's sign, as they do in iron.", "This is the lowest state found from 14 collinear starts. The list's distances and energies, per Ni, are from rougher runs with fewer k-points, on the structure relaxed from parallel spins.", "In our tests r²SCAN made most magnetic metals' net moments too large, a few by over half. A weak moment can be several times too large, and even a large one may not be real."], "caution": "Some of these results are doubtful; see the notes after them.", "values": {"magnetic_order": "ferromagnetic", "kind_of_order_is_decided_in_this_method": true, "net_moment_μB_per_formula_unit": 9.64, "magnetisation_T": 0.61, "site_moments_μB": {"Ni1": 0.83, "Ni2": 0.8, "Ni3": 0.75, "Ni4": 0.87, "Ni5": 0.82, "Ni6": 0.47, "Ni7": 0.75, "Pt": 0.17}, "spin_polarisation_at_fermi_level_percent": -69, "with_spin_orbit": {"sizes_of_spin_moments_μB": {"Ni": {"from": 0.46, "to": 0.88}, "Pt": 0.17}, "net_spin_moment_μB_per_formula_unit": 9.78}, "without_it_on_the_same_k_points": {"sizes_of_spin_moments_μB": {"Ni": {"from": 0.47, "to": 0.89}, "Pt": 0.18}, "net_spin_moment_μB_per_formula_unit": 9.85}, "list_of_orders": [{"order": "parallel spins", "energy_meV_per_magnetic_atom": 0}, {"order": "spins opposed in all of the Ni4–Ni4 pairs at 4.24 Å (0.8 μB on only 6/7 of the Ni)", "energy_meV_per_magnetic_atom": 10.2}, {"order": "no moments", "energy_meV_per_magnetic_atom": 95}]}, "structure": {"cell": {"a": 8.243, "b": 5.119, "c": 8.749}, "sites": [["Ni", "2a", 0, 0, 0], ["Ni", "2a", 0, 0, 0.5017], ["Ni", "4c", 0.239, 0, 0.1654], ["Ni", "4c", 0.2428, 0, 0.6655], ["Ni", "4d", 0, 0.2516, 0.2493], ["Ni", "4e", 0.5, 0.2507, 0.5863], ["Ni", "8f", 0.2359, 0.2496, 0.9201], ["Pt", "2b", 0.5, 0, 0.836], ["Sn", "2b", 0.5, 0, 0.3365]], "relaxed_in": "r²SCAN", "starting_structure": "a calculated one from the Alexandria database"}, "ground_state": {"method": "r²SCAN", "program": "dft", "energy_above_hull_meV_per_atom": 94}, "notes_on_the_results": {"notes": ["By their coarse meshes of k-points, the list's energies can be several meV off.", "The polarisation is averaged over about 0.1 eV, and is negative since it favours the minority spin."]}}